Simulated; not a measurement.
{"film": "Co", "face": "Co(0001)", "precursor": "Co(CH2CHCH2)(CO)3", "co_reactants": ["NH3"], "about": "A calculated cycle of thermal atomic layer deposition (ALD), in growth on one face of the film itself, so it says nothing of nucleation on another material. Its values are calculated, and use a measurement only where they say so. The precursor and the process may never have been tried, and volatility wasn't calculated. * marks an adsorbed species, (g) a gas and (s) a solid. Formulas show which atoms are joined, and no multiple bonds.", "caveat": "In rev-vdW-DF2's tests of this slab with Cl, CO and an adatom, a finer k-mesh than the energies' moved an energy of adsorption by up to 0.02 eV (1.2%), a wider cell (where the site was the same) by 0.01 eV (0.7%), and more held layers by 0.02 eV (0.9%), where the percentages are of those energies' mean size. r²SCAN+rVV10 makes the clean slab a stronger magnet than rev-vdW-DF2 does (1.80 μB an atom against 1.67), and can stand apart on it: counted from CH₄ and H₂, it puts a C atom 0.67 eV higher, against at most 0.13 on the pure metals without spin.", "series": ["Thermal ALD on Co(0001) with NH3, in which the metal's precursor changes", "Thermal ALD on Co(0001) from Co(CH2CHCH2)(CO)3, in which the co-reactant changes", "Thermal ALD from Co(CH2CHCH2)(CO)3 and NH3, in which the film or its face changes"], "conditions": "Co(CH2CHCH2)(CO)3 at 10 Pa for 2 s, then NH3 at 100 Pa for 10 s, each followed by 5 s in vacuum.", "method": {"slab": "The slab was cut from the crystal at rev-vdW-DF2's lattice (a = 2.478, c = 4.003 Å), and is 6.0 Å thick, with its lowest 50% of atoms held. It's a magnet in rev-vdW-DF2, with up to 1.7 μB on an atom, and the learned potentials that proposed its structures take no spin.", "dft": "Plane-wave PAW DFT in our DFT code. Each adsorbed fragment and each step was calculated alone on a slab about 11 to 14 Å wide. Learned potentials proposed poses and paths, and rev-vdW-DF2 gave the structures and the adsorbates' harmonic vibrations. r²SCAN+rVV10, optB88-vdW and RPBE are single points on those. optB88-vdW is close kin to rev-vdW-DF2, so their agreement shows little. RPBE has no dispersion, and can leave a molecule unbound on those structures, which acts as a false barrier to its landing, so its kinetics means little for bulky precursors.", "network": "The steps were listed by rule: the loss of each ligand, the scissions of small fragments, chosen transfers of H and of ligands, and the ways to volatile products. A step outside that list may be faster. A metal complex or silane that any of our cycles doses is taken only in the pose in which it lands, even where a step makes it on the face. Some have a form that is lower by 0.2 to about 2 eV, so such a step can be far too slow. A larger ligand breaks down only by the one or two routes that a rough search with the learned potential PET-MAD found easiest, and takes H in one order. That choice matters: for one Ru precursor, adding other cycles' carbon fragments cut the growth 7 to 600 times, and the precursor's own deposition thousands of times.", "rates": "Harmonic transition-state theory, on the adsorbates' own modes less a saddle's lowest, with those under 50 cm⁻¹ raised to that, and ideal gases with their full entropy. There's no tunnelling, and equivalent paths count once. Diffusion and a molecule's landing in its adsorbed state are assumed to have no barrier. An atom joins or leaves a solid, with no barrier, as a bare adatom. On a flat face a lone one usually lies well above the solid, so the last ligand may leave more easily at a real step or island. A metal atom can also do so with one of the face's O, as at a kink, and in a further run with one halogen. Either can give etching, which may or may not be real. Where DFT's layers of a compound film's own elements, or of Al or Zn, gather into islands, atoms also pass straight between those and the solids, which can speed etching as well as growth, though a step's values are a lone adatom's. Other atoms first have to leave theirs.", "simulation": "Our own mean-field rate equations, with 15 sites a nm² and nothing fitted to measurements, ran from the clean face for up to 100 cycles. Residues can go on building up for thousands, so even a growth that isn't marked as still changing may later fall, or stop. By-products never return, one with a metal, Si or B but no C or H leaves no faster than its vapour pressure in that functional allows (where it isn't also a reactant, and the calculated solids and 100 Pa of O2 can make it up; RPBE's is often many powers of ten above the others', and can give false etching), and the face keeps its structure. In a cycle, residues stay on top and block the face, and a solid that their chemical potentials favour is only noted. The precursor was also run by itself, on the steps that all its cycles on this face share, and once more with its metal's carbides, nitrides, oxides and phosphides free to grow and one atomic layer of the film within reach. Any carbon of its own can also become graphite, with no barrier, in a third such run, and in no other. In those three its own O, and its N except on a nitride, are crowded as its other fragments are. No other solid has a surface of its own, so the model can miss the growth of an oxide that ends a real window. The cycles ended sooner only where they repeated exactly, or were very slow to integrate. Any others are marked as still changing if their deposit varied by over 5% plus 0.005 atoms a nm² in the last 30, unless they swing. A swing's mean can depend on the time steps. Bare foreign adatoms that are under 1e-20 a site name no solid, unless the face also holds islands of them, or bare carbon chains.", "crowding": "A fragment's binding weakens as in DFT's layers of it, or of one with the same two or more atoms other than H, and steeply beyond the densest, which a small cell can make too sharp for a large ligand. Any other, and NH3, is raised by the layer's spreading pressure times its van der Waals footprint, and if it's volatile by at most its binding. Any attraction in DFT's layers is left out, unless single atoms gather into islands. A gas with a calculated vapour pressure counts as volatile above 1e-4 Pa, a sharp switch that can itself start or stop the growth. Only this cycle's own layers lend their curves, so another cycle on this face may crowd the same fragment differently. A molecule that may lie on top of the layer takes almost no room, so one that evaporates slowly can pile up past a layer. A metal complex's saddle is raised as its reactants are, and any other by the mean of its two sides. There are no hydrogen bonds between unlike species, so NH3 and H2O are hindered too much. In 5678 of our rev-vdW-DF2 calculations of a fragment or a saddle in a layer of another, made after this rule was chosen, the mean rise was 0.52 eV, and 0.80 eV by this rule, whose mean error was 0.50 eV (77% of the rises' mean size). 40% of those layers were of O, CO, Cl or F, and 75% on pure metals. A full layer can jam, since a step's products need their whole size in it, which can give a false lack of growth. Growth can be very sensitive to those sizes: making one residue 7% smaller cut one cycle's a hundredfold, and giving fragments that differ only in H their own sizes, in place of one, moved some onsets by over 200 K, in several functionals alike. The model also assumes that H crowds only H, that bare metal atoms crowd only each other, that a co-reactant's own O, N, halogen, Si, B, Al or Zn species crowd only each other (but for O beside a halide or oxide precursor), and that all the rest crowd each other. In DFT's layers those groups do crowd each other. The assumption stands in for a real layer's defects and for reactions on top of it, so the groups' amounts can add up to more than a real face holds. One further run has a single group. Where a layer was calculated in two cells, and its lone fragment binds more strongly in the wider one than in the narrower, that gain is left out, as is any smaller repulsion."}, "checks_against_measurements": ["This model missed our pass mark against published processes (70% of each outcome right, and temperatures within 50 K, better than guessing their median and 75% in order). So did an earlier version, whose cases guided its changes. It ran at its own doses, on flat faces, and is fitted to no case, but wasn't built blind to any. Growth counted, self-limited or not, at any temperature that the paper tried, unless one foreign solid stayed favoured. The figures are rev-vdW-DF2's. Its new cases are too few for a pass. Of 6 processes that grew the metal, it grew it in 3, but all of those are just old cases with one more dose. In 6 that grew an oxide or a nitride, it grew no metal, but nothing else either. For 7 precursors, its temperatures of decomposition were a mean 219 K from the published ones (42% of the absolute temperature; +162 K with its sign), or 120 K (23%; +40 K) if their carbon can become graphite, against 85 K for guessing their median. Many of the published ones are only upper bounds, and one is disputed. On the old cases, which are no test of the changes, it grew the metal in 19 of the 24 that did (RPBE in 4, and rev-vdW-DF2 in 2 if every adsorbate crowds every other), and wrongly in 3 of the 11 that didn't. It was off by 78 K (16%; +58 K) in 18 lowest reported temperatures of growth, against 47 K for guessing, and by 267 K (50%; +255 K) in 8 of decomposition, or 126 K (24%; +37 K) with graphite, against 86 K. Temperatures outside 50 to 650 °C count as those ends, and without graphite 9 of the 15 precursors didn't decompose below 650 °C. Most of the processes that grew the metal burn the ligands of Ru, Rh or Ir, and none confirms the model's growth from a chloride, or of a silicide or an aluminide.", "The model also missed our pass mark on published processes for Co, Cu, Ni, Pt, W and four nitrides, with no silicide or aluminide among them. They were listed beforehand, but the model was then changed after runs on closely related cycles, and a few weren't calculated. In rev-vdW-DF2 it grew the metal in 13 of 15 that did (7 if every adsorbate crowds every other, and 4 in RPBE), though two of those were only a Cu precursor's own decomposition. The count stayed at 13 until more of nitrogen's steps were added, which made it 14, but that came after these results had been seen, so the gain is no test. It grew the metal in just 2 of 12 more that had been set aside as poorer tests. It grew a conducting nitride in 2 of 10 that did, and only from 450 °C. Of 28 that gave an oxide, another nitride or nothing, it wrongly grew the conductor in 11 (4 with that crowding), and nothing in 14. With O₂ or O₃ as the only co-reactant, all 12 processes of Co, Cu, Ni and W really gave oxides, but it gave the metal in 7. It was off by a mean 122 K (23% of the absolute temperature; +89 K with its sign) in 11 lowest reported temperatures of growth, most of all on the nitrides, against 79 K for guessing their median. In 11 temperatures of decomposition, many only bounds and none on Cu or Ni, it was off by 264 K (51%; +264 K), or 135 K (26%; +84 K) with graphite, against 66 K. Those figures count as 650 °C the 2 that didn't grow below that, and the 7 that didn't decompose (1 with graphite).", "Against the tabulated enthalpies of 26 whole reactions of 12 precursors (halides, carbonyls and RuO₄), for each molecule of precursor, the mean absolute error was 1.57 eV (47% of the mean size) in rev-vdW-DF2, 1.59 (47%) in r²SCAN+rVV10, 1.94 (57%) in optB88-vdW and 1.76 (52%) in RPBE. Every one was too far uphill in every method, so the methods' spread doesn't show this error. VASP repeated three of them in all but RPBE, and was a further 0.05 to 0.36 eV uphill (2% to 13% of the error). In rev-vdW-DF2, 93 differences between them of over 0.3 eV (5.1 on average) were 15% off, and 95% had the right sign. So rev-vdW-DF2 missed our pass mark (0.5 eV and 15%). For 3 that burn two precursors' ligands, the mean absolute error was 5.53 eV (8.9% of the mean size) in rev-vdW-DF2, 4.46 (7.1%) in r²SCAN+rVV10, 5.67 (9.1%) in optB88-vdW and 4.88 (7.8%) in RPBE. So rev-vdW-DF2 missed our pass mark (the same).", "Against 15 barriers of small molecules on Ru, Rh, Ir and NiAl, derived from measurements (three are those of functionals that match molecular beams, one of them RPBE), the mean absolute error was 0.41 eV (46% of the mean size) in rev-vdW-DF2, 0.50 (55%) in r²SCAN+rVV10, 0.35 (39%) in optB88-vdW and 0.16 (18%) in RPBE. On average rev-vdW-DF2 put the 7 from the gas 0.56 eV (77%) too low, the 5 splittings on the surface 0.29 eV (31%) too low and the 3 recombinations 0.28 eV (22%) too high. In rev-vdW-DF2, 29 differences between them of over 0.2 eV (0.87 on average) were 58% off, and 86% had the right sign. So rev-vdW-DF2 missed our pass mark (0.2 eV and 25%, with differences under 50% off and 85% right in sign). RPBE met it. Trends between faces are barely tested. No measured case had a halogen, a precursor or a large ligand, or was on Mo or a silicide.", "Against 9 binding energies of H, O and small molecules on Ru, Rh and Ir, derived from measurements, the mean absolute error was 0.33 eV (29% of the mean size) in rev-vdW-DF2, 0.49 (43%) in r²SCAN+rVV10, 0.33 (29%) in optB88-vdW and 0.29 (25%) in RPBE. In rev-vdW-DF2, all of them were too strong. RPBE's error is mostly that of NH₃ and two alkanes, which it binds too weakly or not at all. In rev-vdW-DF2, 7 differences between them of over 0.2 eV (0.61 on average) were 25% off, and 100% had the right sign. So rev-vdW-DF2 missed our pass mark (0.2 eV and 25%, with differences under 50% off and 85% right in sign). Trends between faces are barely tested. No measured case had a halogen, a precursor or a large ligand, or was on Mo or a compound."], "this_network": {"fragments": 67, "steps": {"with a saddle": 105, "with no saddle on their lowest proposed path": 3, "with an estimated top": 1}, "layers": 17}, "how_steps_are_given": "Each functional's list is the reaction energy and the barrier (electronic, in eV), and log10 of the rate constant per second at 200, 300 and 400 °C. All are for the bare face, and count from reactants that lie apart, so crowding changes them. A rate is the constant times each reactant's coverage, and a landing's is for one site at its dose's pressure. The bonds and the prefactor are rev-vdW-DF2's, and the prefactor goes with the electronic barrier at 300 °C. The lists of fastest steps rank only scissions, chosen transfers and desorption, and not additions or most other reverse steps, which may be faster.", "cycle": {"simulation": "rev-vdW-DF2's at 375 °C", "outcome": "self-limited growth", "its last cycle's balance for each Co atom, to two figures, without traces but with side reactions, which an endless supply of gas can make huge": "Co(CH2CHCH2)(CO)3(g) + 1.8 NH3(g) → Co(s) + 0.67 CH2CCH2(g) + HCN(g) + 3 CO(g) + 3.4 H2(g) + 0.41 N2(g)", "route": "One closed route along that cycle's net flows, for one unit of Co. Others run beside it, so its net reaction needn't be the balance. On balance this route takes up no NH3.", "net": {"reaction": "Co(CH2CHCH2)(CO)3(g) → Co(s) + CH2CCH2(g) + 3 CO(g) + 1/2 H2(g)", "electronic energy, and free energy at 200, 300 and 400 °C with each gas at 1 bar, in eV": {"rev-vdW-DF2": [3.91, 1.16, 0.66], "r²SCAN+rVV10": [3.99, 1.24, 0.73, 0.24], "optB88-vdW": [3.8, 1.05, 0.55, 0.05], "RPBE": [3.38, 0.62, 0.12, -0.37]}, "by_other_methods": {"about": "Enthalpy at 298 K, partly from measurement. The gases and the solid's free atoms are in each method, in Gaussians, with rev-vdW-DF2's vibrations. The atoms condense by their elements' measured enthalpies of sublimation (CRC Handbook, 2000), and a compound forms from its elements in rev-vdW-DF2. It has no spin–orbit coupling, whose lowering of a heavy atom would put deposition further downhill. No rate or simulation uses it. Against the tabulated enthalpies of 12 reductions of gaseous halides and oxides by H₂, the mean absolute error was 0.46 eV (20% of the mean size) in ωB97M-V, 0.55 (23%) in ωB97M(2) and 0.35 (15%) in CCSD(T). So ωB97M-V missed our pass mark (0.5 eV and 15%). On the 26 reactions by which the slabs' methods were checked, the mean absolute error was 0.72 eV (21% of the mean size) in ωB97M-V, 0.85 (25%) in ωB97M(2) and 0.32 (9.4%) in CCSD(T). On the 3 that burn ligands, the mean absolute error was 1.68 eV (2.7% of the mean size) in ωB97M-V, 1.68 (2.7%) in ωB97M(2) and 0.32 (2.1%) in CCSD(T) (on the 1 that gave a value). No scored case had Rh or Ir. The double hybrid ωB97M(2) can break down on Ni and Co complexes: it gives 4.0 eV for Ni(CO)4 → Ni + 4 CO, over twice CCSD(T)'s 1.9. No scored case had Co.", "enthalpy_at_25_°C_eV": {"ωB97M-V": 1.31, "ωB97M(2)": 5.14}}}, "doses": [{"dose": "Co(CH2CHCH2)(CO)3", "sum": "Co(CH2CHCH2)(CO)3(g) → Co(s) + CH2CCH2(g) + 3 CO(g) + 1/2 H2(g)", "steps": [{"step": "Co(CH2CHCH2)(CO)3(g) → Co(CH2CHCH2)(CO)3*", "rev-vdW-DF2": [-2.64, 0.0, 3.8, 3.7, 3.7], "r²SCAN+rVV10": [-2.75, 0.0, 3.8, 3.7, 3.7], "optB88-vdW": [-2.46, 0.0, 3.8, 3.7, 3.7], "RPBE": [-0.22, 0.0, 0.7, 0.2, -0.1]}, {"step": "Co(CH2CHCH2)(CO)3* → Co(CH2CCH2)(CO)3* + H*, with no saddle by assumption", "note": "Many starts of Co(CH2CHCH2)(CO)3* fell apart as they relaxed on the learned potential PET-MAD, so the simulation lets it split and rejoin with no saddle, beside any path that has one. DFT didn't test that.", "reaction_energy_eV": {"rev-vdW-DF2": -0.31, "r²SCAN+rVV10": -0.22, "optB88-vdW": -0.15, "RPBE": 0.38}}, {"step": "Co(CH2CCH2)(CO)3* → Co(CH2CCH2)(CO)2* + CO*", "rev-vdW-DF2": [-0.13, 0.15, 11.8, 12.1, 12.2], "r²SCAN+rVV10": [0.06, 0.27, 10.5, 11.0, 11.3], "optB88-vdW": [-0.14, 0.14, 11.9, 12.1, 12.3], "RPBE": [-0.45, 0.03, 13.0, 13.0, 13.1], "bonds_at_the_saddle": "Co–O 2.70 Å", "log10_prefactor": 13.3}, {"step": "Co(CH2CCH2)(CO)2* → Co(CH2CCH2)(CO)* + CO*", "rev-vdW-DF2": [-0.26, 0.07, 12.2, 12.4, 12.5], "r²SCAN+rVV10": [-0.28, 0.06, 12.4, 12.5, 12.6], "optB88-vdW": [-0.28, 0.02, 12.8, 12.8, 12.9], "RPBE": [-0.43, 0.0, 13.0, 13.1, 13.1], "bonds_at_the_saddle": "Co–O 2.44 Å", "log10_prefactor": 13.0}, {"step": "Co(CH2CCH2)(CO)* → Co(CH2CCH2)* + CO*", "rev-vdW-DF2": [0.33, 0.49, 8.0, 9.0, 9.6], "r²SCAN+rVV10": [0.0, 0.41, 8.9, 9.7, 10.2], "optB88-vdW": [0.33, 0.44, 8.6, 9.4, 10.0], "RPBE": [0.21, 0.33, 9.7, 10.3, 10.8], "bonds_at_the_saddle": "Co–C 2.96 Å", "log10_prefactor": 13.3}, {"step": "Co(CH2CCH2)* → Co* + CH2CCH2*", "rev-vdW-DF2": [0.24, 0.43, 8.1, 9.0, 9.6], "r²SCAN+rVV10": [0.58, 0.69, 5.4, 6.7, 7.7], "optB88-vdW": [0.18, 0.37, 8.8, 9.5, 10.0], "RPBE": [0.12, 0.34, 9.2, 9.8, 10.3], "bonds_at_the_saddle": "Co–C 2.80 Å", "log10_prefactor": 12.8}, {"step": "CH2CCH2* → CH2CCH2(g)", "rev-vdW-DF2": [1.8, 1.8, -1.7, 1.6, 3.9], "r²SCAN+rVV10": [1.82, 1.82, -1.9, 1.4, 3.8], "optB88-vdW": [1.66, 1.66, -0.2, 2.8, 4.9], "RPBE": [0.64, 0.64, 10.8, 11.9, 12.6], "log10_prefactor": 17.5}, {"step": "CO* → CO(g)", "times": "3", "rev-vdW-DF2": [1.79, 1.79, -2.8, 0.4, 2.6], "r²SCAN+rVV10": [1.69, 1.69, -1.8, 1.2, 3.3], "optB88-vdW": [1.71, 1.71, -2.0, 1.0, 3.2], "RPBE": [1.22, 1.22, 3.2, 5.3, 6.8], "log10_prefactor": 16.1}, {"step": "2 H* → H2*, with no saddle by assumption", "times": "1/2", "note": "Many starts of H2* fell apart as they relaxed on the learned potential PET-MAD, so the simulation lets it split and rejoin with no saddle, beside any path that has one. DFT didn't test that.", "reaction_energy_eV": {"rev-vdW-DF2": 0.81, "r²SCAN+rVV10": 0.94, "optB88-vdW": 0.78, "RPBE": 0.78}}, {"step": "H2* → H2(g)", "times": "1/2", "rev-vdW-DF2": [0.29, 0.29, 11.6, 12.0, 12.3], "r²SCAN+rVV10": [0.34, 0.34, 11.0, 11.6, 11.9], "optB88-vdW": [0.22, 0.22, 12.4, 12.7, 12.9], "RPBE": [0.02, 0.02, 13.0, 13.1, 13.1], "log10_prefactor": 14.6}, {"step": "Co* → Co(s)", "reaction_energy_eV": {"rev-vdW-DF2": -1.03, "r²SCAN+rVV10": -0.95, "optB88-vdW": -0.98, "RPBE": -0.94}}]}]}, "competing_reactions": {"fastest_steps_of_each_reactant_and_ligand": {"Co(CH2CHCH2)(CO)3*": [{"step": "Co(CH2CHCH2)(CO)3* → Co(CH2CCH2)(CO)3* + H*, with no saddle by assumption", "values": "as above"}, {"step": "Co(CH2CHCH2)(CO)3* → Co(CO)3* + CH2CHCH2*", "rev-vdW-DF2": [-0.56, 0.27, 10.9, 11.4, 11.7], "r²SCAN+rVV10": [-0.93, 0.14, 12.3, 12.5, 12.6], "optB88-vdW": [-0.45, 0.27, 11.0, 11.4, 11.7], "RPBE": [-0.43, 0.2, 11.7, 12.0, 12.2], "bonds_at_the_saddle": "Co–C 2.49 Å", "log10_prefactor": 13.7}, {"step": "Co(CH2CHCH2)(CO)3* → Co(CH2CHCH2)(CO)2* + CO*", "rev-vdW-DF2": [-0.52, 10.9, 11.2, 11.4], "r²SCAN+rVV10": [-0.36, 0.26, 9.8, 10.3, 10.6], "optB88-vdW": [-0.48, 0.13, 11.1, 11.4, 11.6], "RPBE": [-0.55, 0.13, 11.1, 11.3, 11.5], "bonds_at_the_saddle": "Co–O 2.21 Å", "log10_prefactor": 12.5}, {"step": "Co(CH2CHCH2)(CO)3* → Co(CH2CHCH2)(CO)3(g)", "rev-vdW-DF2": [2.64, 2.64, -9.7, -4.7, -1.2], "r²SCAN+rVV10": [2.75, 2.75, -10.8, -5.7, -2.0], "optB88-vdW": [2.46, 2.46, -7.7, -3.1, 0.1], "RPBE": [0.22, 0.22, 13.0, 13.1, 13.1], "log10_prefactor": 18.5}], "NH3*": [{"step": "NH3* → NH3(g)", "rev-vdW-DF2": [0.91, 0.91, 6.7, 8.2, 9.2], "r²SCAN+rVV10": [0.98, 0.98, 6.0, 7.6, 8.7], "optB88-vdW": [0.9, 0.9, 6.8, 8.2, 9.2], "RPBE": [0.41, 0.41, 12.1, 12.6, 12.9], "log10_prefactor": 16.2}, {"step": "NH3* + O* → NH2* + OH*", "rev-vdW-DF2": [0.24, 0.91, 4.0, 5.5, 6.6], "r²SCAN+rVV10": [-0.07, 0.7, 6.2, 7.4, 8.2], "optB88-vdW": [0.25, 0.9, 4.1, 5.6, 6.7], "RPBE": [0.37, 0.96, 3.4, 5.1, 6.2], "bonds_at_the_saddle": "N–H 2.04 Å, H–O 1.00 Å", "log10_prefactor": 13.5}, {"step": "NH3* + N* → NH2* + NH*", "rev-vdW-DF2": [-0.14, 1.05, 2.8, 4.5, 5.6], "r²SCAN+rVV10": [-0.57, 0.86, 4.8, 6.1, 7.0], "optB88-vdW": [-0.14, 1.05, 2.8, 4.5, 5.6], "RPBE": [-0.08, 1.07, 2.6, 4.3, 5.5], "bonds_at_the_saddle": "N–H 1.17 Å, N–H 1.54 Å", "log10_prefactor": 13.7}, {"step": "NH3* → NH2* + H*", "rev-vdW-DF2": [-0.07, 1.14, 2.2, 4.0, 5.3], "r²SCAN+rVV10": [-0.19, 1.14, 2.2, 4.0, 5.3], "optB88-vdW": [-0.04, 1.2, 1.5, 3.5, 4.8], "RPBE": [0.12, 1.34, 0.1, 2.3, 3.8], "bonds_at_the_saddle": "N–H 1.46 Å", "log10_prefactor": 14.0}], "CH2CHCH2*": [{"step": "CH2CHCH2* → CH2CHCH* + H*", "rev-vdW-DF2": [0.0, 0.5, 9.0, 9.7, 10.2], "r²SCAN+rVV10": [0.09, 0.7, 6.8, 7.9, 8.7], "optB88-vdW": [0.04, 0.55, 8.4, 9.2, 9.8], "RPBE": [0.08, 0.61, 7.8, 8.7, 9.4], "bonds_at_the_saddle": "C–H 1.69 Å", "log10_prefactor": 14.1}], "CO*": [{"step": "CO* → CO(g)", "values": "as above"}, {"step": "CO* → C* + O*", "rev-vdW-DF2": [0.54, 2.28, -11.9, -7.7, -4.8], "r²SCAN+rVV10": [0.79, 2.39, -13.0, -8.7, -5.6], "optB88-vdW": [0.55, 2.31, -12.1, -7.9, -5.0], "RPBE": [0.97, 2.62, -15.5, -10.7, -7.3], "bonds_at_the_saddle": "C–O 1.80 Å", "log10_prefactor": 12.4}]}, "the_precursor_alone": {"about": "One dose and purge of the precursor on the clean face at 400 °C, in rev-vdW-DF2's simulation.", "gases_given_off_less_taken_up_per_nm2": {"CO(g)": 33, "H2(g)": 15, "Co(CH2CHCH2)(CO)3(g)": -11, "CH2CCH2(g)": 6.3, "C2H2(g)": 0.0054}, "left_on_each_nm2": {"C*": 14}, "one_of_its_routes": "Co(CH2CHCH2)(CO)3(g) → Co(s) + CH2CCH2(g) + 3 CO(g) + 1/2 H2(g)", "steps": [{"step": "Co(CH2CHCH2)(CO)3(g) → Co(CH2CHCH2)(CO)3*", "values": "as above"}, {"step": "Co(CH2CHCH2)(CO)3* → Co(CH2CCH2)(CO)3* + H*, with no saddle by assumption", "values": "as above"}, {"step": "Co(CH2CCH2)(CO)3* → Co(CH2CCH2)(CO)2* + CO*", "values": "as above"}, {"step": "Co(CH2CCH2)(CO)2* → Co(CH2CCH2)(CO)* + CO*", "values": "as above"}, {"step": "Co(CH2CCH2)(CO)* → Co(CH2CCH2)* + CO*", "values": "as above"}, {"step": "Co(CH2CCH2)* → Co* + CH2CCH2*", "values": "as above"}, {"step": "CH2CCH2* → CH2CCH2(g)", "values": "as above"}, {"step": "CO* → CO(g)", "times": "3", "values": "as above"}, {"step": "2 H* → H2*, with no saddle by assumption", "times": "1/2", "values": "as above"}, {"step": "H2* → H2(g)", "times": "1/2", "values": "as above"}, {"step": "Co* → Co(s)", "values": "as above"}]}, "by_thermodynamics": {"about": "Each reactant's most favourable overall reaction by itself or with the film, whatever its rate, among the calculated solids and this network's gases, by rev-vdW-DF2's free energy at 300 °C.", "Co(CH2CHCH2)(CO)3": {"reaction": "Co(CH2CHCH2)(CO)3(g) → Co(s) + 13/4 C(s) + 3/2 CO2(g) + 5/4 CH4(g)", "electronic energy, and free energy at 200, 300 and 400 °C with each gas at 1 bar, in eV": {"rev-vdW-DF2": [-2.87, -3.62, -3.77, -3.91], "r²SCAN+rVV10": [-3.17, -3.92, -4.06, -4.2], "optB88-vdW": [-2.8, -3.55, -3.69, -3.83], "RPBE": [-2.43, -3.18, -3.33, -3.47]}, "agreement": "The functionals agree on the sign at 300 °C, where they differ by up to 0.73 eV, or 20% of its mean size."}, "NH3": {"reaction": "NH3(g) → 3/2 H2(g) + 1/2 N2(g)", "electronic energy, and free energy at 200, 300 and 400 °C with each gas at 1 bar, in eV": {"rev-vdW-DF2": [0.84, -0.01, -0.12, -0.24], "r²SCAN+rVV10": [0.99, 0.14, 0.03, -0.09], "optB88-vdW": [0.77, -0.08, -0.19, -0.31], "RPBE": [0.8, -0.05, -0.28]}}}, "decomposition_in_the_gas": {"method": "Single points in Gaussian bases in our DFT code, on PBE0-D3(BJ) structures, for the single steps that a search with the learned potential OrbMol-v2 found likeliest. Saddles have transition-state theory's rates, and bonds that break without one a ceiling, from rejoining at every collision. The rates are for 10 Pa of the vapour in 100 Pa of N2, and are forward ones alone, so less is lost where the products rejoin. Surfaces, chains and routes of several steps aren't counted, and can be far faster. Against 5 measured rates of silanes' and aluminium alkyls' eliminations at high pressure, the rates were off by a mean factor of 18.1 in ωB97M-V, 19.8 in PBE0-D3(BJ) and 86.0 in r²SCAN-D4. As free-energy barriers, in ωB97M-V, 8 differences between them of over 0.2 eV (0.68 on average) were 29% off, and 100% had the right sign. So ωB97M-V missed our pass mark (tenfold, with differences under 50% off and 85% right in sign). No transition metal's rate was checked, nor the slowing at low pressure. These rates aren't in the simulation.", "Co(CH2CHCH2)(CO)3": {"fastest_at_400_°C": "Co(CH2CHCH2)(CO)3 → Co(CH2CHCH2)(CO)2 + CO", "log10 of a ceiling on the calculated channels' forward rate per second at 200, 300 and 400 °C": {"ωB97M-V": [5.6, 6.3, 6.6], "PBE0-D3(BJ)": [4.8, 5.8, 6.3], "r²SCAN-D4": [3.1, 4.9, 5.8], "ωB97M(2)": [0.8, 3.6, 5.1], "CCSD(T)": [4.6, 5.7, 6.3]}}, "NH3": {"fastest_at_400_°C": "NH3 → NH2 + H", "log10 of a ceiling on the calculated channels' forward rate per second at 200, 300 and 400 °C": {"ωB97M-V": [-38.2, -29.6, -23.6], "PBE0-D3(BJ)": [-36.8, -28.6, -22.7], "r²SCAN-D4": [-36.3, -28.1, -22.3], "ωB97M(2)": [-38.4, -29.8, -23.8], "CCSD(T)": [-37.9, -29.4, -23.5]}}}}, "simulated_growth": {"about": "Simulated every 25 °C. Growth is the metal's atoms a nm² in the last cycle, and counts from 0.15. It's unlimited, as in chemical vapour deposition, if it's over 30 or if a dose of the precursor by itself still deposits over a quarter as much after 200 to 1,900 s of it, on the shared steps, which lack any traps or routes that this cycle's add. That deposit may then still be changing, by tenfold or more. What one reactant deposits otherwise is named at about that share, and etching is a net loss of the metal. Such rates assume an endless supply of gas. Self-limited growth needn't be saturated, since the cycle may clear the residues that stop a reactant by itself. A window is where growth is self-limited, the metal's share of the deposit is within 9 at.% of the film's, the precursor doesn't go on depositing with its residues, and no foreign solid is named. One is named only if it's favoured at the end of every dose (in unlimited growth, of the precursor's), among the elements and the incomplete set of compounds, nearly all binary, that were calculated. The face also has to hold over one atom a nm² of each of its foreign elements, even if only in whole ligands, so a solid may be favoured within a window too. Of several, the one that gains most for each of its atoms is named, though another may be more stable. All four functionals put every checked deposition from a halide, a carbonyl or RuO4 too far uphill, by about half of its enthalpy's mean size, so a lack of growth, or etching, may be false even where they agree.", "doubt": "With no Hubbard U, rev-vdW-DF2 forms CoO from its elements with a static energy of -1.58 eV, 32% less in size than r²SCAN+rVV10's -2.33, so it may miss an oxide. The precursor's carbon has no sink in the model's main runs, so any that stays shuts the face, and limits the growth by assumption. A lack of deposition by the precursor alone, or a window's upper end, is therefore no sign that it's stable. In the other limit, if its carbon can also become graphite with no barrier, which may be too easy, the precursor alone first goes on depositing at 100 °C in rev-vdW-DF2. Only bare C atoms and chains become graphite, so any other fragments can jam the face, and delay that by over 100 K. Growth counts as self-limited at 650 °C in RPBE, though it's unlimited at a lower temperature. Only thresholds tell the two apart, so it may still rise in step with the dose. Near or below the simulated amounts of C*, DFT's layers rebuild the face or react, so their saturation is unsure, and a real face may go on reacting. Whether rev-vdW-DF2 has a window rests on which adsorbates are assumed to crowd each other.", "rev-vdW-DF2": {"outcomes": {"50 to 275 °C": "no growth of Co, with solid C favoured", "300 to 350 °C": "self-limited growth, with solid C favoured", "375 °C": "self-limited growth", "400 °C": "self-limited growth, with solid C favoured", "425 to 650 °C": "self-limited growth"}, "°C": [100, 150, 200, 250, 300, 350, 400], "Co in a cycle": [0, 0, 0, 0, 1.9, 13, 11], "Co from the precursor alone, with no sink for its carbon": [0, 0, 0, 0, 0, 0, 0], "Co from the precursor alone, if its residues can form solids, and its carbon graphite, with no barrier": [0.38, 13, 200, 3300, 31000, 150000, 150000], "C left in broken ligands by its first dose": [7.3, 14, 14, 14, 14, 14, 14], "at_275_°C_where_the_cycles_give_no_growth": {"left_on_each_nm2": {"C*": 14, "N*": 7.0}, "most_limiting_step": "C* + N* → CN*, in the dose and purge of NH3. Its barrier on the bare face is 1.63 eV. Made ten times faster both ways, it raises the growth a few cycles later from 0.024 to 1.9, the most of 21 tried that pile up no residue. Over the last 20 of 200 more cycles the mean growth is 1.8 with that haste, and 0.024 without."}}, "r²SCAN+rVV10": {"outcomes": {"50 to 175 °C": "no growth of Co, with solid C favoured", "200 °C": "unlimited growth, with solid C favoured", "225 to 650 °C": "unlimited growth, with solid C favoured; the precursor by itself deposits more if its residues can form Co3C (which is unstable to its elements at 300 °C, and so stands for an impure film)"}, "°C": [100, 150, 200, 250, 300, 350, 400], "Co in a cycle": [0, 0.038, 0.33, 2.6, 9.6, 20, 24], "Co from the precursor alone, with no sink for its carbon": [0, 0.021, 0.24, 2.0, 8.5, 14, 17], "the same if its residues can form solids": [0, 0.022, 0.29, 2.8, 12, 23, 30], "Co from the precursor alone, if its residues can form solids, and its carbon graphite, with no barrier": [0, 0.32, 8.5, 110, 1400, 13000, 80000], "C left in broken ligands by its first dose": [6.7, 10, 9.7, 9.7, 10, 10, 10], "at_175_°C_where_the_cycles_give_no_growth": {"left_on_each_nm2": {"NH*": 8.8, "C2H2*": 3.8, "CHC*": 0.87, "N*": 0.58}, "most_limiting_step": "C2H2* → C2H2(g), in the dose and purge of Co(CH2CHCH2)(CO)3. Its barrier on the bare face is 3.12 eV. Made ten times faster both ways, it raises the growth a few cycles later from 0.11 to 0.37, the most of 17 tried that pile up no residue. Over the last 20 of 200 more cycles the mean growth is 0.37 with that haste, and 0.11 without."}}, "optB88-vdW": {"outcomes": {"50 to 250 °C": "no growth of Co, with solid C favoured", "275 to 350 °C": "self-limited growth, with solid C favoured", "375 to 650 °C": "self-limited growth"}, "°C": [100, 150, 200, 250, 300, 350, 400], "Co in a cycle": [0, 0, 0, 0.021, 1.2, 8.0, 7.1], "Co from the precursor alone, with no sink for its carbon": [0, 0, 0, 0, 0, 0, 0], "Co from the precursor alone, if its residues can form solids, and its carbon graphite, with no barrier": [0.075, 11, 78, 1800, 26000, 160000, 150000], "still_changing_in_the_last_cycle": "50 to 75 °C", "C left in broken ligands by its first dose": [8.7, 15, 14, 14, 14, 14, 14], "at_250_°C_where_the_cycles_give_no_growth": {"left_on_each_nm2": {"C*": 14, "N*": 7.7}, "most_limiting_step": "C* + N* → CN*, in the dose and purge of NH3. Its barrier on the bare face is 1.64 eV. Made ten times faster both ways, it raises the growth a few cycles later from 0.021 to 0.51, the most of 22 tried that pile up no residue. Over the last 20 of 200 more cycles the mean growth is 0.51 with that haste, and 0.021 without."}}, "RPBE": {"outcomes": {"50 to 550 °C": "no growth of Co, with solid C favoured", "575 to 625 °C": "unlimited growth, with solid C favoured", "650 °C": "self-limited growth, with solid C favoured"}, "°C": [100, 150, 200, 250, 300, 350, 400], "Co in a cycle": [0.0054, 0.0064, 0.008, 0.011, 0.015, 0.027, 0.056], "Co from the precursor alone, with no sink for its carbon": [0.0054, 0.0064, 0.0079, 0.011, 0.014, 0.019, 0.027], "Co from the precursor alone, if its residues can form solids, and its carbon graphite, with no barrier": [0.0078, 0.72, 5.1, 5.6, 4.4, 3.6, 3.1], "C left in broken ligands by its first dose": [3.1, 3.5, 3.3, 3.3, 3.3, 3.2, 3.1], "at_400_°C_where_the_cycles_give_no_growth": {"left_on_each_nm2": {"C*": 3.9, "C2*": 2.5}, "most_limiting_step": "Co(CH2CHCH2)(CO)3* → Co(CO)3* + CH2CHCH2*, in the dose and purge of Co(CH2CHCH2)(CO)3. Its barrier on the bare face is 0.20 eV. Made ten times faster both ways, it raises the growth a few cycles later from 0.056 to 0.17, the most of 24 tried that pile up no residue. Over the last 20 of 200 more cycles the mean growth is 0.17 with that haste, and 0.056 without."}}, "rev-vdW-DF2, if every adsorbate crowds every other": {"50 to 450 °C": "no growth of Co, with solid C favoured", "475 to 500 °C": "no growth of Co, with solid C favoured; the precursor by itself deposits more if its residues can form Co3C (which is unstable to its elements at 300 °C, and so stands for an impure film)", "525 to 575 °C": "unlimited growth, with solid C favoured; the precursor by itself deposits more if its residues can form Co3C (which is unstable to its elements at 300 °C, and so stands for an impure film)", "600 to 650 °C": "self-limited growth; the precursor by itself deposits more if its residues can form Co3C (which is unstable to its elements at 300 °C, and so stands for an impure film)"}}, "one_simulated_cycle": {"about": "Cycle 3 of rev-vdW-DF2's simulation at 375 °C, on each nm². Only the largest amounts are given.", "doses": [{"dose": "Co(CH2CHCH2)(CO)3", "gases_given_off_less_taken_up": {"CO(g)": 42, "H2(g)": 15, "Co(CH2CHCH2)(CO)3(g)": -14, "CH2CCH2(g)": 9.3, "HCN(g)": 3.3, "N2(g)": 0.019, "C2H2(g)": 0.0069}, "left_after_its_purge": {"C*": 14, "N*": 4.7}}, {"dose": "NH3", "gases_given_off_less_taken_up": {"H2(g)": 33, "NH3(g)": -26, "HCN(g)": 11, "N2(g)": 5.8, "C2H2(g)": 0.0063}, "left_after_its_purge": {"N*": 4.7, "CN*": 3.3, "C*": 0.087}}]}, "simulated_window_up_to_400_°C": {"rev-vdW-DF2": "375 °C", "r²SCAN+rVV10": "none", "optB88-vdW": "375 to 400 °C", "RPBE": "none", "agreement": "The functionals disagree on whether there is one.", "rev-vdW-DF2, if every adsorbate crowds every other": "none", "what the precursor's own deposition leaves of each window if its carbon can also become graphite with no barrier": {"rev-vdW-DF2": "none", "optB88-vdW": "none"}, "caveat": "Within rev-vdW-DF2's window, a long dose of the precursor by itself favours solid C. It might go on decomposing on that solid, which the model can't show, so a real window may end far lower.", "solids_within_a_cycle": "At 375 °C rev-vdW-DF2 favours solid C after Co(CH2CHCH2)(CO)3, by 1.08 eV an atom. The model keeps such atoms on top, for another dose to remove, so a real film may be less pure, or that solid.", "self-limited growth, without the window's other conditions": {"rev-vdW-DF2": "300 to 400 °C", "r²SCAN+rVV10": "none", "optB88-vdW": "275 to 400 °C", "RPBE": "none"}}}